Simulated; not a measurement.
{"formula": "ScNiPtZn", "space_group": "F-43m", "property": "plasma frequency and Fermi velocity", "method": {"name": "r²SCAN", "program": "The DFT code and BoltzTraP2 26.3.1", "known_error": "In our tests on 28 metals, its plasma frequencies missed the measured ones by 13% in the median and were mostly too high, most of all in the magnets Fe and FeSn, at 1.7 and 2.6 times the measured."}, "notes": ["BoltzTraP2 interpolated the bands from 120 irreducible k-points. The sums over the Fermi surface are at 300 K, without spin–orbit coupling. The plasma frequency is Drude's, unscreened. All electrons are taken to have one mean free path λ, which isn't calculated. Correlations that make electrons heavier are left out."], "values": {"plasma_frequency_eV": 6.01, "rms_fermi_velocity_1e5_m_per_s": 5.98, "resistivity_times_mean_free_path_1e-16_ohm_m2": 8.51}, "structure": {"cell": {"a": 6.176}, "sites": [["Sc", "4a", 0, 0, 0], ["Ni", "4c", 0.25, 0.25, 0.25], ["Pt", "4d", 0.75, 0.75, 0.75], ["Zn", "4b", 0.5, 0.5, 0.5]], "relaxed_in": "r²SCAN", "starting_structure": "a calculated one from the Open Quantum Materials Database"}, "ground_state": {"method": "r²SCAN", "program": "dft", "energy_above_hull_meV_per_atom": 76, "magnetic_order": "none"}, "notes_on_the_results": {"notes": ["On their own k-mesh, these sums have 0.57 states per eV and atom at the Fermi level."]}, "run_times": {"this_property": ["r²SCAN single point with band energies, 3 runs (4 atoms, 9×9×9 k-mesh): from 13 s (bands at 120 k-points) to 25 s (bands at 320 k-points) on 4 vCPUs (Intel Xeon), summing to 52 s.", "BoltzTraP2, band interpolation and Boltzmann transport, 2 runs (4 atoms, 3 bands): 8 s (56 irreducible k-points) and 8 s (120 irreducible k-points) on 4 vCPUs (Intel Xeon).", "Together these used 4.5 vCPU-minutes."]}}